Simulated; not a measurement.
{"subject": "A step of wet etching: the Si–N bond of Si(OH)₃–NHSiH₃, attacked in water by HF₂⁻, with 4 further water molecules", "context": "The cluster is a free molecule that stands for one site of silicon nitride, with no lattice to hold it. The etchant is met in buffered and dilute HF. Clusters and etchants are crossed systematically, so this needn't be a workable etch, and one step's rate isn't a film's etch rate.", "cluster_smiles": "O[Si:1](O)(O)[NH:2][SiH3]", "etchant_smiles": "[F-:3].F", "numbered_atoms": "1 is the centre, 2 leaves it, and 3 or an atom like it attacks. Protons on N, O, S and halogens are free to move, so the names are of the starting forms.", "total_charge": -1, "method": {"search": "A learned potential (OrbMol-v2), with a correction for the solvent that we fitted to DFT, searched at random for the complexes, intermediates and saddles, with protons passing directly or by way of the other molecules. It kept only paths on which the named etchant breaks the named bond, though a water may bind the centre too, and which leave the cluster's other bonds whole. So an attack by another of the molecules, on another bond or on a capping group may be faster. Most of that search ran on a quicker network that we taught to copy the potential, which then refined the lowest. All structures are closed shells, so no path by way of radicals, or of the solid's own electrons and holes, was searched.", "structures_and_vibrations": "B3LYP-D4 in PySCF, in a C-PCM continuum of water with SMD's radii (but at least 2 Å for metals), then converged the lowest candidates, followed each saddle downhill to both its ends by relaxations in short steps, and gave the vibrations, by differences of its forces. Its basis is def2-SVP on H to F, and def2-TZVP on heavier atoms without the main groups' f functions, with diffuse functions on N, chalcogens and halogens. Every structure, vibration and energy here is from DFT or beyond. ", "energies": "Final energies are single points by PySCF, in the def2-TZVPD basis with density fitting, in SMD's continuum of water at 25 °C, with SMD18's radii for Br and I and at least 2 Å for each metal. Elements past Kr have def2's scalar-relativistic core potentials, and there is no other relativity, no spin–orbit coupling and no counterpoise correction. The second continuum is C-PCM, with 1.2 times the van der Waals radii (1.32 Å for H, and at least 2.4 Å for metals) and no surface tensions. The values in a vacuum are on the same structures. There most ions with two or more negative charges don't bind their last electrons, which only the basis holds in. CCSD(T) is a composite estimate of its basis limit in a vacuum, with ωB97M-V's solvation energy added: Hartree–Fock in quadruple zeta, MP2's correlation extrapolated from triple and quadruple zeta (both by PySCF), and Psi4's DLPNO-CCSD(T) less its local MP2 in triple zeta, with its normal cut-offs, but for a tight one on pairs and looser ones on triples. The bases are jun-cc-pV(n+d)Z for H, B to F and Al to Cl, cc-pwCVnZ for the d block, and aug-cc-pwCVnZ less its highest diffuse shell for the heavier p block, with core potentials from Cu on. The d block's outer cores and the heavier p block's d shells are correlated, and other cores are frozen. On 14 small reactions of ours, the local approximation was 0.014 eV (0.6% of their mean size) from canonical CCSD(T) on average, and at most 0.04 eV (3%), and bound every complex a little too weakly.", "charges_and_bond_orders": "Charges, Wiberg's bond orders (both in intrinsic atomic orbitals) and frontier levels are ωB97M-V's in SMD. Atoms are numbered by their lines in that point's own structure, and angles are in degrees.", "free_energies": "A free energy adds to each method's energy the zero-point and thermal terms of a rigid rotor and harmonic oscillator, with Grimme's free-rotor entropy for soft modes, at 1 mol/L. Each state is the lowest arrangement that was found for it, with no symmetry number or entropy of conformers, so values are for one bond. Changes of conformer and of hydrogen bonds, the moves of protons away from an intermediate's centre or within the reactants' and products' complexes, and a metal's uptake of water are all taken to be fast.", "barriers_and_rates": "The barrier is the largest rise in free energy along the path, from the separate reactants, their complex, or any intermediate that is reached before that rise's top. B3LYP-D4, with estimated thermal terms, judges which minima off the path are so reached. But where such a minimum seemed deep enough to raise the barrier, and its way in lay within about 30 kJ/mol of that top, ωB97M-V at 25 °C settles it for all methods. Every method's barrier is along the path that is lowest by ωB97M-V, which needn't be its own lowest. Rates are Eyring's, with no tunnelling or recrossing. The continuum is that of pure water at 25 °C at every temperature, which is a rough stand-in for a hot or concentrated bath, and its own entropy is counted in the energy. Bringing molecules together costs a gas's entropy here, so a barrier from the separate reactants probably grows too fast with temperature, by roughly 15 kJ/mol in 100 K, and these rates give no reliable activation energy."}, "known_errors": "These calculations missed their check against measurements, in every method. On 31 measured rates of molecules in water, ωB97M-V's barriers are 13 kJ/mol (17%) off on average, which is over a hundredfold in rate. It orders 49 of 53 clearly different pairs of molecules' rates rightly, but its differences are about as far off as the measured ones are large. Against 19 etch rates of Si, Ge and their compounds, each taken as one site's barrier, it's 27 kJ/mol (30%) off, and orders only 16 of 21 clear pairs rightly, so it doesn't predict selectivities. Its 22 activation energies are 30 kJ/mol (51%) too low on average. No molecule tested an oxidation, fluoride's attack on Si, or any bond of Si or Ge but Si–O, and nothing tested HfO₂, ZrO₂, a low-k film or any III–V compound but AlN. For Si–N bonds, ωB97M-V's barriers are 38 kJ/mol (40%) too low on average against six etch rates of silicon nitride, and they wrongly make it faster than silica in dilute HF. In our own tests, three new searches in place of the one, with an earlier and less thorough way of following them up, moved 102 barriers by 4 kJ/mol (6%) on average, 13 of them by over 10, and by at most 26. Converging and vibrating the structures again in a triple-zeta basis on every atom moved 21 smaller cases' barriers by 1.2 kJ/mol (1.4%) on average, and by at most 4. The forces leave out the grid's response. Adding it, on a finer grid, moved 34 structures' free energies by 0.3 kJ/mol on average (0.4% of a typical barrier), and by at most 3.", "separate_reactants": {"about": "The zero of every level is the cluster alone at 1 mol/L, and the etchant together with its waters at 1 mol/L, each in the continuum. The etchant's waters are arranged as in a further search, for forms with fewer hydrogen bonds, whose softer vibrations lower the free energy. ", "cluster": {"centre": "Si2", "centre's_charge": 1.91, "centre's_neighbours": [{"atoms": "Si2–N5", "group": "NH(Si), which leaves", "length_ang": 1.702, "bond_order": 0.78, "charge": -1.22, "hydrogen_bonds_accepted": 0}, {"atoms": "Si2–O1", "group": "OH", "length_ang": 1.643, "bond_order": 0.74, "charge": -0.91, "hydrogen_bonds_accepted": 0, "angle_from_the_leaving_atom": 114}, {"atoms": "Si2–O3", "group": "OH", "length_ang": 1.643, "bond_order": 0.74, "charge": -0.91, "hydrogen_bonds_accepted": 0, "angle_from_the_leaving_atom": 103}, {"atoms": "Si2–O4", "group": "OH", "length_ang": 1.643, "bond_order": 0.74, "charge": -0.91, "hydrogen_bonds_accepted": 0, "angle_from_the_leaving_atom": 115}], "highest_filled_eV": -9.897, "lowest_empty_eV": 0.642}, "etchant_with_its_waters": {"molecules": "HF₂⁻ + 4 H₂O", "highest_filled_eV": -11.241, "imaginary_modes_counted_as_real_per_cm": ["29i", "7i"]}}, "mechanism": "associative: the centre takes a new group, and the bond breaks afterwards", "lowest_path_found": [{"point": "the reactants' complex", "molecules": "Si₂H₇NO₃ + F⁻ + HF + 4 H₂O", "free_energy_at_25_C_kJ_per_mol": {"PBE0-D3(BJ)": 16.4, "r²SCAN-D4": 10.1, "LC-ωPBE-D3(BJ)": 28.6, "ωB97M-V in C-PCM": 19.3}, "centre": "Si2", "centre's_charge": 1.88, "centre's_neighbours": [{"atoms": "Si2–N5", "group": "NH(Si), which leaves", "length_ang": 1.705, "bond_order": 0.79, "charge": -1.2, "hydrogen_bonds_accepted": 0}, {"atoms": "Si2–O1", "group": "OH", "length_ang": 1.626, "bond_order": 0.79, "charge": -0.95, "hydrogen_bonds_accepted": 0, "angle_from_the_leaving_atom": 110}, {"atoms": "Si2–O3", "group": "OH", "length_ang": 1.644, "bond_order": 0.73, "charge": -0.91, "hydrogen_bonds_accepted": 1, "angle_from_the_leaving_atom": 105}, {"atoms": "Si2–O4", "group": "OH", "length_ang": 1.66, "bond_order": 0.71, "charge": -0.9, "hydrogen_bonds_accepted": 1, "angle_from_the_leaving_atom": 114}]}, {"point": "saddle 1", "what": "Between the two ends of its descents, Si2–F7 forms and H20 moves from O12 to F8.", "unstable_mode_per_cm": "154i", "that_mode_mostly_changes": ["Si2–F7"], "free_energy_at_25_C_kJ_per_mol": {"PBE0-D3(BJ)": 52.7, "r²SCAN-D4": 41.0, "LC-ωPBE-D3(BJ)": 59.8, "ωB97M-V in C-PCM": 49.2}, "centre": "Si2", "centre's_charge": 1.86, "centre's_neighbours": [{"atoms": "Si2–N5", "group": "NH(Si), which leaves", "length_ang": 1.715, "bond_order": 0.78, "charge": -1.19, "hydrogen_bonds_accepted": 0}, {"atoms": "Si2–O1", "group": "OH", "length_ang": 1.658, "bond_order": 0.71, "charge": -0.91, "hydrogen_bonds_accepted": 1, "angle_from_the_leaving_atom": 117}, {"atoms": "Si2–O3", "group": "OH", "length_ang": 1.671, "bond_order": 0.69, "charge": -0.88, "hydrogen_bonds_accepted": 1, "angle_from_the_leaving_atom": 119}, {"atoms": "Si2–O4", "group": "OH", "length_ang": 1.683, "bond_order": 0.67, "charge": -0.94, "hydrogen_bonds_accepted": 0, "angle_from_the_leaving_atom": 104}, {"atoms": "Si2–F7", "group": "F", "length_ang": 2.236, "bond_order": 0.19, "charge": -0.66, "hydrogen_bonds_accepted": 1, "angle_from_the_leaving_atom": 79}], "other_changing_bonds": [{"atoms": "F8–H20", "length_ang": 1.157, "bond_order": 0.39}, {"atoms": "O12–H20", "length_ang": 1.193, "bond_order": 0.44}], "other_imaginary_modes_counted_as_real_per_cm": ["13i"]}, {"point": "intermediate 1", "what": "an adduct", "molecules": "Si₂H₇NO₃F⁻ + HF + 4 H₂O", "free_energy_at_25_C_kJ_per_mol": {"PBE0-D3(BJ)": 36.7, "r²SCAN-D4": 26.1, "LC-ωPBE-D3(BJ)": 43.7, "ωB97M-V in C-PCM": 33.0}, "centre": "Si2", "centre's_charge": 1.86, "centre's_neighbours": [{"atoms": "Si2–N5", "group": "NH(Si), which leaves", "length_ang": 1.758, "bond_order": 0.69, "charge": -1.17, "hydrogen_bonds_accepted": 1}, {"atoms": "Si2–O1", "group": "OH", "length_ang": 1.76, "bond_order": 0.56, "charge": -0.9, "hydrogen_bonds_accepted": 1, "angle_from_the_leaving_atom": 91}, {"atoms": "Si2–O3", "group": "OH", "length_ang": 1.691, "bond_order": 0.69, "charge": -0.93, "hydrogen_bonds_accepted": 0, "angle_from_the_leaving_atom": 123}, {"atoms": "Si2–O4", "group": "OH", "length_ang": 1.692, "bond_order": 0.67, "charge": -0.89, "hydrogen_bonds_accepted": 1, "angle_from_the_leaving_atom": 120}, {"atoms": "Si2–F7", "group": "F", "length_ang": 1.763, "bond_order": 0.44, "charge": -0.65, "hydrogen_bonds_accepted": 0, "angle_from_the_leaving_atom": 87}]}, {"point": "saddle 2", "what": "Between the two ends of its descents, H25 moves from O11 to N5.", "unstable_mode_per_cm": "989i", "that_mode_mostly_changes": ["N5–H25", "O11–H25"], "free_energy_at_25_C_kJ_per_mol": {"PBE0-D3(BJ)": 50.2, "r²SCAN-D4": 37.6, "LC-ωPBE-D3(BJ)": 58.5, "ωB97M-V in C-PCM": 56.1}, "centre": "Si2", "centre's_charge": 1.88, "centre's_neighbours": [{"atoms": "Si2–N5", "group": "NH(Si), which leaves", "length_ang": 1.813, "bond_order": 0.59, "charge": -1.07, "hydrogen_bonds_accepted": 1}, {"atoms": "Si2–O1", "group": "OH", "length_ang": 1.676, "bond_order": 0.72, "charge": -0.92, "hydrogen_bonds_accepted": 0, "angle_from_the_leaving_atom": 120}, {"atoms": "Si2–O3", "group": "OH", "length_ang": 1.691, "bond_order": 0.68, "charge": -0.88, "hydrogen_bonds_accepted": 1, "angle_from_the_leaving_atom": 120}, {"atoms": "Si2–O4", "group": "OH", "length_ang": 1.729, "bond_order": 0.59, "charge": -0.92, "hydrogen_bonds_accepted": 1, "angle_from_the_leaving_atom": 89}, {"atoms": "Si2–F7", "group": "F", "length_ang": 1.765, "bond_order": 0.45, "charge": -0.65, "hydrogen_bonds_accepted": 0, "angle_from_the_leaving_atom": 87}], "other_changing_bonds": [{"atoms": "N5–H25", "length_ang": 1.319, "bond_order": 0.4}, {"atoms": "O11–H25", "length_ang": 1.207, "bond_order": 0.43}]}, {"point": "intermediate 2", "what": "an adduct", "molecules": "Si₂H₈NO₃F + F⁻ + 4 H₂O", "free_energy_at_25_C_kJ_per_mol": {"PBE0-D3(BJ)": 11.1, "r²SCAN-D4": 0.4, "LC-ωPBE-D3(BJ)": 12.4, "ωB97M-V in C-PCM": 8.1}, "centre": "Si2", "centre's_charge": 1.89, "centre's_neighbours": [{"atoms": "Si2–N5", "group": "NH₂(Si), which leaves", "length_ang": 1.979, "bond_order": 0.41, "charge": -0.95, "hydrogen_bonds_accepted": 0}, {"atoms": "Si2–O1", "group": "OH", "length_ang": 1.652, "bond_order": 0.75, "charge": -0.94, "hydrogen_bonds_accepted": 0, "angle_from_the_leaving_atom": 93}, {"atoms": "Si2–O3", "group": "OH", "length_ang": 1.685, "bond_order": 0.66, "charge": -0.89, "hydrogen_bonds_accepted": 1, "angle_from_the_leaving_atom": 85}, {"atoms": "Si2–O4", "group": "OH", "length_ang": 1.674, "bond_order": 0.7, "charge": -0.92, "hydrogen_bonds_accepted": 0, "angle_from_the_leaving_atom": 86}, {"atoms": "Si2–F7", "group": "F", "length_ang": 1.708, "bond_order": 0.51, "charge": -0.65, "hydrogen_bonds_accepted": 0, "angle_from_the_leaving_atom": 175}]}, {"point": "saddle 3", "what": "Between the two ends of its descents, Si2–N5 breaks.", "unstable_mode_per_cm": "146i", "that_mode_mostly_changes": ["Si2–N5"], "free_energy_at_25_C_kJ_per_mol": {"PBE0-D3(BJ)": 13.3, "r²SCAN-D4": 0.7, "LC-ωPBE-D3(BJ)": 16.9, "ωB97M-V in C-PCM": 8.1}, "centre": "Si2", "centre's_charge": 1.93, "centre's_neighbours": [{"atoms": "Si2–N5", "group": "NH₂(Si), which leaves", "length_ang": 2.416, "bond_order": 0.21, "charge": -0.97, "hydrogen_bonds_accepted": 0}, {"atoms": "Si2–O1", "group": "OH", "length_ang": 1.635, "bond_order": 0.77, "charge": -0.94, "hydrogen_bonds_accepted": 0, "angle_from_the_leaving_atom": 86}, {"atoms": "Si2–O3", "group": "OH", "length_ang": 1.668, "bond_order": 0.69, "charge": -0.89, "hydrogen_bonds_accepted": 1, "angle_from_the_leaving_atom": 78}, {"atoms": "Si2–O4", "group": "OH", "length_ang": 1.625, "bond_order": 0.79, "charge": -0.95, "hydrogen_bonds_accepted": 0, "angle_from_the_leaving_atom": 86}, {"atoms": "Si2–F7", "group": "F", "length_ang": 1.66, "bond_order": 0.55, "charge": -0.63, "hydrogen_bonds_accepted": 0, "angle_from_the_leaving_atom": 174}]}, {"point": "the products' complex", "molecules": "SiH₃O₃F + SiH₅N + F⁻ + 4 H₂O", "free_energy_at_25_C_kJ_per_mol": {"PBE0-D3(BJ)": -33.3, "r²SCAN-D4": -41.6, "LC-ωPBE-D3(BJ)": -21.1, "ωB97M-V in C-PCM": -32.2}, "centre": "Si2", "centre's_charge": 1.99, "centre's_neighbours": [{"atoms": "Si2–N5", "group": "NH₂(Si), which leaves", "length_ang": 4.047, "bond_order": 0, "charge": -1.01, "hydrogen_bonds_accepted": 1}, {"atoms": "Si2–O1", "group": "OH", "length_ang": 1.62, "bond_order": 0.79, "charge": -0.95, "hydrogen_bonds_accepted": 0}, {"atoms": "Si2–O3", "group": "OH", "length_ang": 1.626, "bond_order": 0.77, "charge": -0.94, "hydrogen_bonds_accepted": 1}, {"atoms": "Si2–O4", "group": "OH", "length_ang": 1.621, "bond_order": 0.79, "charge": -0.95, "hydrogen_bonds_accepted": 0}, {"atoms": "Si2–F7", "group": "F", "length_ang": 1.615, "bond_order": 0.61, "charge": -0.6, "hydrogen_bonds_accepted": 0}], "imaginary_modes_counted_as_real_per_cm": ["15i"]}], "barrier": {"at_25_C_kJ_per_mol": {"ωB97M-V": 57.8, "PBE0-D3(BJ)": 52.7, "r²SCAN-D4": 41.0, "LC-ωPBE-D3(BJ)": 59.8, "ωB97M-V in C-PCM": 56.1}, "range_over_the_methods_kJ_per_mol": 18.8, "that_range_as_percent_of_ωB97M-V's_barrier": 33, "by_ωB97M-V_it_runs": "from the separate reactants to saddle 2", "its_parts_by_ωB97M-V_kJ_per_mol": {"energy_in_a_vacuum": -77.2, "the_continuum": 46.6, "zero_point_energy": 18.3, "thermal_enthalpy": -11.5, "minus_T_times_entropy": 81.5}, "the_same_rise_by_the_structures'_B3LYP-D4_kJ_per_mol": 59.5}, "rates": [{"celsius": 25, "barrier_by_ωB97M-V_kJ_per_mol": 57.8, "log10_of_the_rate_per_second_with_1_mol_per_L_of_etchant": {"ωB97M-V": 2.7, "PBE0-D3(BJ)": 3.6, "r²SCAN-D4": 5.6, "LC-ωPBE-D3(BJ)": 2.3, "ωB97M-V in C-PCM": 3.0}, "log10_of_the_dilute_rate_constant_from_the_separate_reactants_by_ωB97M-V_L_per_mol_s": 2.7}, {"celsius": 80, "barrier_by_ωB97M-V_kJ_per_mol": 72.1, "log10_of_the_rate_per_second_with_1_mol_per_L_of_etchant": {"ωB97M-V": 2.2, "PBE0-D3(BJ)": 3.1, "r²SCAN-D4": 4.8, "LC-ωPBE-D3(BJ)": 2.0, "ωB97M-V in C-PCM": 2.4}}], "net_reaction": {"about": "That bond's reaction with the neutral reagent, between separate molecules in the continuum with no explicit water, each at 1 mol/L but for water, which is pure. Against eight measured equilibria, ωB97M-V's net reactions are 28 kJ/mol (109%) too favourable for the four in which HF replaces a borate's OH, and 6 (47%) off on average for the rest. Against the NBS tables (Wagman et al., J. Phys. Chem. Ref. Data 11, Suppl. 2, 1982), ωB97M-V in SMD hydrates a lone HF 14 kJ/mol (43%) too weakly, and a water 4 kJ/mol (16%) too strongly, which by itself makes the side with HF too high.", "smiles": "F + O[Si](O)(O)N[SiH3] >> N[SiH3] + O[Si](O)(O)F", "free_energy_at_25_C_kJ_per_mol": {"ωB97M-V": -71.6, "PBE0-D3(BJ)": -68.0, "r²SCAN-D4": -76.7, "LC-ωPBE-D3(BJ)": -66.6, "CCSD(T)": -71.5, "ωB97M-V in C-PCM": -73.3}}, "other_saddles_or_held_points": {"about": "These are the structures' own B3LYP-D4 energies, with no thermal terms, above the reactants' complex. None is on the paths above.", "list": [{"between": ["intermediate 1", "an adduct"], "is_a_saddle": true, "energy_kJ_per_mol": 24.0, "changing_bonds_ang": ["O–H 1.28", "O–H 1.15"]}, {"between": ["the reactants' complex", "intermediate 2"], "is_a_saddle": true, "energy_kJ_per_mol": 45.5, "changing_bonds_ang": ["Si–F 2.56"]}, {"between": ["the reactants' complex", "an adduct"], "is_a_saddle": true, "energy_kJ_per_mol": 68.1, "changing_bonds_ang": ["Si–F 2.52", "O–H 1.42", "F–H 1.01"]}]}, "starts_in_the_search": 8959, "series": ["Si–NHSiH₃, with NH₂ or OH on the centre, in which what changes is the number of OH groups on the centre", "Si–NHSiH₃, with OH or F on the centre, in which what changes is the number of F groups on the centre", "Si(OH)–NHSiH₃, with OH or NHSiH₃ on the centre, in which what changes is the number of NHSiH₃ groups on the centre", "Si(OH)₃ bound to N, in which what changes is the group that leaves", "Si(OH)₃ bound to SiH₃ through a bridge, in which what changes is the bridge", "Si(OH)₃–NHSiH₃ with each etchant"], "structures_ang": {"the separate cluster": ["O 0.000 -0.064 -2.437", "Si -0.489 0.270 -0.905", "O 0.130 1.678 -0.326", "O -2.114 0.338 -1.137", "N 0.019 -0.865 0.258", "Si 0.918 -0.615 1.723", "H 0.947 -0.204 -2.588", "H -0.049 2.507 -0.793", "H -2.675 0.465 -0.358", "H -0.240 -1.836 0.075", "H 2.266 -0.049 1.460", "H 1.068 -1.937 2.377", "H 0.219 0.311 2.650"], "the reactants' complex": ["O -0.104 -0.720 1.844", "Si 0.314 -1.382 0.419", "O 0.627 -0.274 -0.754", "O -0.991 -2.308 -0.024", "N 1.765 -2.262 0.577", "Si 3.208 -2.156 -0.379", "F -2.054 0.921 1.792", "F -1.635 3.318 -1.329", "O -1.491 0.695 -2.036", "O 1.669 2.070 0.282", "O -3.192 -0.444 -0.155", "O -0.835 2.919 0.850", "H -0.888 -0.088 1.868", "H -0.148 0.104 -1.272", "H -0.911 -2.842 -0.829", "H 1.812 -2.919 1.358", "H 2.936 -2.409 -1.817", "H 3.856 -0.822 -0.280", "H 4.150 -3.185 0.125", "H 0.110 2.627 0.732", "H -1.536 1.664 -1.875", "H -2.196 0.321 -1.453", "H 2.221 1.840 1.045", "H 1.405 1.205 -0.112", "H -2.854 0.105 0.601", "H -2.633 -1.244 -0.118", "H -1.270 3.143 -0.301", "H -1.333 2.123 1.240"], "saddle 1": ["O -0.555 1.103 0.548", "Si -1.437 -0.067 -0.227", "O -1.052 -0.325 -1.832", "O -2.847 0.788 -0.564", "N -1.982 -1.381 0.731", "Si -1.094 -2.694 1.418", "F 0.437 -1.272 -0.042", "F 3.510 0.416 1.509", "O 1.260 2.347 -1.139", "O -0.245 1.778 -3.421", "O 1.083 0.481 2.643", "O 2.506 0.043 -0.581", "H 0.072 0.812 1.259", "H -0.287 -0.918 -1.903", "H -3.210 1.290 0.178", "H -2.981 -1.375 0.932", "H -0.548 -3.686 0.460", "H -0.031 -2.306 2.381", "H -2.109 -3.437 2.228", "H 3.043 0.236 0.466", "H 0.567 2.055 -0.502", "H 0.811 2.265 -2.011", "H -0.636 1.033 -2.904", "H -0.976 2.400 -3.556", "H 2.010 0.447 2.303", "H 0.873 -0.437 2.877", "H 1.684 -0.522 -0.373", "H 2.133 0.924 -0.878"], "intermediate 1": ["O -1.755 -1.036 0.333", "Si -0.920 -0.528 -1.130", "O -2.036 -1.362 -2.087", "O -1.212 1.123 -0.899", "N 0.579 -1.237 -0.547", "Si 1.919 -1.657 -1.563", "F -0.042 -0.079 -2.592", "F -1.957 2.150 1.573", "O 1.802 1.020 0.882", "O -0.100 1.247 2.762", "O 0.897 2.815 -1.043", "O -0.886 -1.318 2.824", "H -2.716 -0.938 0.300", "H -1.861 -1.263 -3.034", "H -1.597 1.364 -0.034", "H 0.483 -1.817 0.286", "H 2.695 -0.474 -2.009", "H 2.830 -2.501 -0.741", "H 1.557 -2.451 -2.767", "H 0.653 1.221 2.104", "H 1.626 1.742 0.233", "H 1.417 0.228 0.437", "H -0.339 0.287 2.892", "H -1.134 1.764 2.116", "H 1.353 2.711 -1.891", "H 0.107 2.215 -1.098", "H -1.207 -1.271 1.877", "H -0.155 -1.954 2.816"], "saddle 2": ["O 3.115 0.152 -1.272", "Si 1.509 -0.253 -1.013", "O 0.429 -0.261 -2.313", "O 1.064 1.359 -0.571", "N 0.981 -0.824 0.624", "Si 1.614 -2.341 1.290", "F 1.874 -1.943 -1.365", "F -2.136 1.129 1.955", "O 0.316 2.193 1.946", "O -2.255 -0.038 -1.687", "O -1.538 -0.942 0.730", "O -2.709 2.317 -0.305", "H 3.660 -0.594 -1.561", "H 0.457 -1.082 -2.826", "H 1.185 2.021 -1.264", "H -1.798 -0.113 1.288", "H 1.325 -2.290 2.746", "H 0.897 -3.493 0.706", "H 3.076 -2.476 1.110", "H 1.082 -0.061 1.305", "H -0.596 1.818 1.998", "H 0.602 1.986 1.027", "H -2.439 0.858 -1.316", "H -1.320 -0.009 -1.994", "H -0.335 -0.907 0.643", "H -1.883 -0.732 -0.187", "H -3.633 2.607 -0.290", "H -2.543 1.917 0.593"], "intermediate 2": ["O -0.411 2.365 -0.119", "Si -1.304 1.475 0.948", "O -2.557 0.511 0.362", "O -0.835 1.414 2.553", "N -0.186 -0.142 0.715", "Si -0.780 -1.660 1.478", "F -2.366 2.783 1.229", "F 0.491 -0.834 -1.992", "O 1.723 1.374 -1.537", "O -2.140 -0.565 -2.257", "O 2.194 -2.296 -0.664", "O 2.918 0.072 0.682", "H 0.365 1.987 -0.593", "H -3.423 0.945 0.369", "H -1.240 2.101 3.102", "H 0.766 0.066 1.051", "H -1.727 -1.352 2.565", "H 0.393 -2.377 2.026", "H -1.427 -2.463 0.421", "H -0.049 -0.338 -0.295", "H 1.291 0.531 -1.859", "H 1.971 1.880 -2.325", "H -1.160 -0.690 -2.216", "H -2.363 -0.207 -1.375", "H 2.868 -2.641 -1.268", "H 1.553 -1.798 -1.242", "H 2.767 -0.816 0.288", "H 2.667 0.674 -0.048"], "saddle 3": ["O 0.029 -2.289 1.074", "Si 0.676 -1.813 -0.349", "O 2.234 -1.217 -0.358", "O -0.307 -1.381 -1.569", "N 0.369 0.437 0.477", "Si 1.394 0.862 1.844", "F 1.062 -3.330 -0.900", "F -1.817 0.657 -1.661", "O -1.754 -0.738 2.402", "O -3.299 0.345 0.435", "O 0.130 2.223 -2.353", "O 2.631 0.946 -2.211", "H -0.592 -1.696 1.568", "H 2.903 -1.873 -0.608", "H -0.882 -0.557 -1.560", "H 0.567 1.018 -0.341", "H 2.686 1.349 1.314", "H 1.610 -0.319 2.708", "H 0.773 1.933 2.665", "H -2.745 0.473 -0.390", "H -2.295 -1.278 2.998", "H -2.385 -0.380 1.724", "H -0.628 0.555 0.664", "H -4.034 -0.223 0.161", "H 0.071 3.026 -1.816", "H -0.659 1.670 -2.091", "H 1.752 1.384 -2.257", "H 2.512 0.217 -1.569"], "the products' complex": ["O 0.477 0.473 2.508", "Si -0.957 1.080 2.062", "O -0.891 1.850 0.631", "O -2.192 0.031 2.105", "N -2.201 0.378 -1.725", "Si -1.053 0.178 -3.014", "F -1.339 2.151 3.209", "F 2.012 -0.364 0.651", "O 1.535 1.947 -0.470", "O 4.459 -0.845 1.516", "O 0.558 -2.435 -0.057", "O -2.106 -1.734 0.137", "H 1.102 0.119 1.805", "H -0.003 1.965 0.185", "H -2.195 -0.682 1.396", "H -3.163 0.580 -2.002", "H -0.757 1.419 -3.785", "H -1.594 -0.831 -3.956", "H 0.218 -0.305 -2.424", "H 1.130 -1.667 0.207", "H 1.812 1.047 -0.153", "H 1.545 1.898 -1.437", "H 3.537 -0.651 1.207", "H 4.539 -0.377 2.360", "H 0.811 -3.155 0.539", "H -1.161 -2.022 0.086", "H -2.198 -1.073 -0.601", "H -1.924 1.026 -0.978"]}, "run_times": ["search by a learned potential (OrbMol-v2) plus a model of solvation (28 atoms): 850 s on 32 vCPUs (AMD EPYC).", "convergence of saddles, with the descents to their ends, by B3LYP-D4 in C-PCM water, in PySCF, 6 runs (28 atoms): 600 to 1,364 s each on 8 vCPUs (AMD EPYC, Intel Xeon).", "relaxation of the lowest candidates by B3LYP-D4 in C-PCM water, in PySCF, 6 runs (28 atoms): 332 to 620 s each on 8 vCPUs (AMD EPYC, Intel Xeon).", "vibrations by B3LYP-D4 in C-PCM water, in PySCF, 8 runs (28 atoms): 418 to 666 s each on 32 vCPUs (AMD EPYC, Intel Xeon).", "def2-TZVPD single points in PySCF, in four functionals in SMD water, and in ωB97M-V also in C-PCM and a vacuum, 17 runs (2 to 28 atoms): 11 to 1,381 s each on 4 vCPUs (AMD EPYC, Intel Xeon).", "search by a learned potential (OrbMol-v2) plus a model of solvation, 2 runs (13 to 15 atoms): 157 to 422 s each on 16 vCPUs (AMD EPYC).", "relaxation of the lowest candidates by B3LYP-D4 in C-PCM water, in PySCF, 5 runs (2 to 15 atoms): 12 to 178 s each on 4 vCPUs (AMD EPYC, Intel Xeon).", "vibrations by B3LYP-D4 in C-PCM water, in PySCF, 5 runs (2 to 15 atoms): 7 to 337 s each on 4 vCPUs (AMD EPYC).", "search by a learned potential (OrbMol-v2) plus a model of solvation, 3 runs (2 to 8 atoms): 11 to 142 s each on 4 vCPUs (AMD EPYC)."]}